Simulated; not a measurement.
{"material": "amorphous Al₅₉P₂₃Si₁₈ oxide", "nominal_atomic_percent": {"Al": 20.92, "O": 64.54, "P": 8.16, "Si": 6.38}, "how_its_cells_were_made": "The learned potential PET-MAD-S 1.6 cooled 6 melts of about 97 atoms (starting temperature 3400 to 4500 K) at 75 to 99 K/ps, with its pressure corrected to DFT's, to 45% of their starting temperature, and then to 300 K in a few ps. VASP, in r²SCAN+rVV10 without spin, then relaxed each glass's atoms and volume at 0 K. Springs kept the hot anions from pairing. So fast a quench leaves more disorder than a real glass has, and the composition may really crystallise or unmix.", "cell": "Number 6 of 6. One cell's values scatter about the glass's.", "atoms_in_the_cell": {"Al": 20, "O": 62, "P": 8, "Si": 6}, "structure": {"method": "A learned potential's quench, last relaxed in r²SCAN+rVV10 by our DFT code.", "cubic_cell_side_angstrom": 10.547, "positions_angstrom": {"Al": [[2.22, 6.31, 2.02], [1.73, 8.3, 4.71], [7.43, 10.07, 4.2], [10.24, 7.39, 8.07], [3.42, 1.71, 2.23], [0.84, 8.46, 0.21], [5.95, 4.67, 8.1], [0.89, 9.67, 7.39], [5.44, 1.81, 3.8], [6.45, 8.27, 2.11], [2.48, 5.8, 5.2], [8.3, 9.71, 8.74], [5.48, 5.31, 2.05], [0.64, 1.55, 2.17], [6.42, 1.55, 6.51], [3.97, 7.51, 0.38], [1.44, 1.02, 5.13], [8.05, 4.95, 3.83], [0.36, 5.5, 9.96], [3.13, 7.94, 7.57]], "O": [[6.04, 4.01, 1.05], [0.7, 3.18, 7.62], [5.61, 2.92, 5.33], [4.73, 1.84, 0.76], [4.44, 0.46, 3.01], [4.96, 7.72, 7.58], [6.6, 6.61, 1.97], [8.68, 0.85, 4.02], [2.68, 1.49, 6.26], [1.96, 4.79, 10.0], [6.27, 0.65, 4.93], [7.89, 9.48, 2.27], [6.17, 4.86, 3.85], [9.75, 4.35, 0.1], [8.36, 6.51, 4.45], [3.25, 6.92, 9.26], [10.49, 2.02, 5.2], [10.53, 5.52, 8.17], [2.9, 9.77, 7.59], [6.68, 3.06, 8.06], [2.52, 5.12, 7.48], [4.5, 4.52, 9.0], [1.38, 9.95, 9.98], [8.52, 9.87, 10.49], [6.65, 1.99, 2.43], [1.31, 7.97, 7.74], [1.13, 9.86, 5.59], [10.21, 8.8, 1.5], [3.92, 5.98, 1.49], [9.76, 0.66, 1.65], [8.2, 1.84, 6.27], [2.11, 1.35, 1.05], [2.24, 7.76, 0.98], [5.51, 7.87, 10.07], [9.79, 9.16, 8.09], [0.65, 5.57, 1.55], [0.62, 1.95, 9.82], [2.1, 6.58, 3.69], [8.55, 3.4, 4.44], [0.13, 3.2, 2.19], [10.53, 7.79, 4.56], [9.26, 7.08, 6.63], [2.99, 1.34, 8.96], [5.97, 5.09, 6.36], [4.71, 8.72, 1.64], [3.0, 9.04, 3.74], [7.16, 2.11, 0.01], [7.46, 0.64, 8.34], [8.32, 8.88, 5.13], [0.95, 4.98, 5.59], [6.67, 6.14, 8.69], [2.81, 7.39, 5.89], [5.92, 8.98, 3.69], [8.86, 4.94, 2.3], [0.22, 0.82, 7.67], [5.03, 0.95, 7.34], [9.12, 2.56, 8.75], [10.48, 7.22, 9.9], [1.82, 1.29, 3.42], [3.92, 4.83, 4.96], [4.23, 2.95, 3.11], [7.19, 8.48, 8.35]], "P": [[9.12, 9.86, 1.33], [9.15, 7.59, 5.2], [10.09, 4.46, 1.59], [6.04, 7.54, 8.65], [6.06, 2.48, 1.1], [5.35, 4.43, 5.15], [10.54, 2.1, 8.42], [8.99, 2.02, 4.97]], "Si": [[7.56, 2.09, 8.99], [0.96, 4.72, 7.15], [3.12, 5.29, 9.01], [3.47, 0.77, 7.46], [1.9, 0.92, 10.04], [4.39, 9.4, 3.14]]}}, "density": {"method": "The volume that VASP's r²SCAN+rVV10 gave after the learned potential's quench.", "known_error": "It was 4% from the measured density (root mean square) in 45 oxide glasses and dense films.", "g_per_cm3": 2.76}, "thermal_conductivity": {"method": "Calculated by the harmonic theory of Allen and Feldman, in r²SCAN+rVV10 without spin, by our plane-wave PAW DFT code. That relaxed the cell's atoms again at its volume, to 0.003 eV/Å, and found its force constants by perturbation theory, at 500 eV and Γ. They were interpolated to 4×4×4 wavevectors, with the long-ranged forces of the Born charges. A mode's diffusivity sums its couplings to the others by the heat flux, and we gave that sum's delta function a Gaussian's standard deviation of 1.6 meV, which is four spacings of the lower half of the modes. The modes have Bose–Einstein statistics, and the structure is frozen at every temperature. Anharmonicity, the long free paths of sound waves, any electrons' heat and a film's interfaces are left out.", "known_error": "It usually reads low, and it failed its check on films. For about 55 bulk oxide glasses at room temperature, it gave a median 0.8 of the measured value, and 0.65 to 1.1 for eight in ten. About a quarter of those were measured as diffusivities, which we multiplied by our own heat capacities. For 19 oxide and nitride films the median was 0.8 too, but that range was 0.5 to 1.6, and it predicted the changes between one laboratory's films no better than assuming none. In–Zn and In–Ga–Zn oxides read 0.45 to 0.75, and no oxide of Hf or Zr could be checked. Other temperatures are nearly unchecked, and the cold values can be much lower still, as Si₃N₄'s was at 100 K.", "at_300_k_w_per_m_k": 1.05, "along_x_y_and_z_at_300_k_w_per_m_k": [1.09, 1.01, 1.03], "by_temperature_w_per_m_k": {"100 K": 0.491, "150 K": 0.701, "200 K": 0.853, "250 K": 0.964, "300 K": 1.05, "400 K": 1.16, "500 K": 1.22, "600 K": 1.26}}, "dielectric_response": {"method": "Perturbation theory in r²SCAN+rVV10 by our DFT code, on a shifted 2×2×2 mesh, with the ions' part from the harmonic modes at Γ. One soft mode can dominate that part in a cell.", "known_error": "These weren't themselves checked against measurements. In 356 oxide cells both constants were a median 2% above those of a method in VASP, whose static constant erred by about 25% against measured oxides. That one was 1.6 to 1.8 times too high for five of nine films with much La or Zr, and only 0.4 to 0.6 of the four highest measured constants, those of Nb₂O₅, SrTa₂O₆, LaLuO₃ and a bismuth borate.", "electronic_dielectric_constant": 2.48, "static_dielectric_constant": 6.13, "mean_born_charges_e": {"Al": 2.82, "O": -1.68, "P": 3.6, "Si": 3.14}}, "run_times": ["r²SCAN+rVV10 relaxation, perturbation theory with a field and Allen–Feldman sums in our DFT code (96 atoms): 403 s on 16 vCPUs (AMD EPYC)."]}